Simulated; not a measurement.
{"fragment": "CH3C", "formula": "C2H3", "face": "Mo₅Si₃(110)", "about": "Part of a network of reactions for the thermal atomic layer deposition of Mo5Si3 on itself. The slab was cut from the crystal at rev-vdW-DF2's lattice (a = 9.661, c = 4.905 Å), and is 6.8 Å thick, with its lowest 39% of atoms held and Si outermost. In rev-vdW-DF2 it had the lowest surface energy of 18 endings of 3 low-index faces that aren't polar, each in its smallest cell, at chemical potentials midway between those of the film's equilibria with its two neighbouring solids. In rev-vdW-DF2's tests of this slab with Cl, CO and an adatom, a finer k-mesh than the energies' moved an energy of adsorption by up to 0.01 eV (0.7%), a wider cell (where the site was the same) by 0.010 eV (0.5%), and more held layers by 0.11 eV (5.8%), where the percentages are of those energies' mean size.", "method": "Plane-wave PAW DFT. rev-vdW-DF2 made the structures and vibrations, from starts that learned potentials proposed, and r²SCAN+rVV10, optB88-vdW and RPBE are single points on those structures. optB88-vdW is close kin to rev-vdW-DF2, so their agreement shows little, and RPBE has no dispersion, so it binds large fragments too weakly. A star marks what is adsorbed. Each fragment is alone in its cell on a clean face, where a film that grows is crowded and rough. Energies are electronic, with no zero-point energy unless they say so. The slab is Mo30Si24, with its lowest 21 atoms held, in a cell of 1.01 nm² by 22.5 Å, with a dipole correction. Its k-mesh is 2×2 shifted for structures and 3×3 for energies, which are extrapolated from a Gaussian smearing of 0.2 eV. Each energy had a search for lower electronic states. rev-vdW-DF2's also tested for a magnet, and the other methods have spin only where it found one. Free molecules and solids were relaxed in rev-vdW-DF2 too, in cells and meshes of their own, and each method has one cutoff for them and the slab. Atoms count as bonded within 1.22 times the sum of their covalent radii plus 0.1 Å, and hollows of different stacking aren't told apart. Wavenumbers are with the slab held still, so by the reduced mass the stretch of a bond to one of its atoms is too low, by up to about half where that atom is much the lighter.", "search": "The learned potential PET-MAD relaxed 40 starts, which were made by docking it at random sites. It then tried 16 changes to the lowest. Another learned potential relaxed 96 more starts. DFT relaxed 3 of the proposed structures.", "known_errors": ["Against 9 binding energies of H, O and small molecules on Ru, Rh and Ir, derived from measurements, the mean absolute error was 0.33 eV (29% of the mean size) in rev-vdW-DF2, 0.49 (43%) in r²SCAN+rVV10, 0.33 (29%) in optB88-vdW and 0.29 (25%) in RPBE. In rev-vdW-DF2, all of them were too strong. RPBE's error is mostly that of NH₃ and two alkanes, which it binds too weakly or not at all. In rev-vdW-DF2, 7 differences between them of over 0.2 eV (0.61 on average) were 25% off, and 100% had the right sign. So rev-vdW-DF2 missed our pass mark (0.2 eV and 25%, with differences under 50% off and 85% right in sign). Trends between faces are barely tested. No measured case had a halogen, a precursor or a large ligand, or was on Mo or a compound.", "A random 75 early fragments were searched again, about three times as hard and from another seed. In rev-vdW-DF2 that found a state over 0.1 eV lower (3% of a mean formation energy) in 6 of them, by at most 0.8 eV. The larger ones among them had had about 50 to 65 starts on PET-MAD, where later ones have 112."], "formation_energy_eV": {"reaction": "2 CH4(g) → CH3C* + 2.5 H2(g)", "rev-vdW-DF2": 1.36, "r²SCAN+rVV10": 1.54, "optB88-vdW": 1.36, "RPBE": 2.04, "range": "0.68 eV, 43% of their mean size (0.18 eV without RPBE)", "signs": "agree"}, "in_rev-vdW-DF2": {"bonded": "C to 2 Mo and 1 Si", "bonds_to_the_slab_Å": {"C1–Si(s)": [2.0], "C1–Mo(s)": [2.09, 2.09]}, "own_bonds_Å": {"C1–C2": 1.51, "C2–H3": 1.1, "C2–H4": 1.1, "C2–H5": 1.1}, "bader_charge_e": -1.05, "bader_charges_e": {"C1": -1.12, "C2": 0.04, "H3": 0.02, "H4": 0.01, "H5": 0.01}, "work_function_eV": {"clean": 4.92, "with_it": 4.73}, "d_band_centre_of_the_bonded_atoms_when_clean_eV": -0.32, "largest_move_of_a_slab_atom_Å": 0.14, "wavenumbers_cm-1": "141 148 195 303 404 430 961 986 1080 1335 1406 1411 2893 2953 2964", "poses_and_their_eV_above_it_on_the_structures_mesh": [["C to 2 Mo and 1 Si", 0.0], ["C to 1 Mo and 2 Si", 0.08]], "structure_Å": "C1 0.00 0.00 0.39; C2 -0.21 0.20 1.87; H3 0.50 -0.44 2.43; H4 -1.23 -0.08 2.18; H5 -0.02 1.24 2.17; Si(s) -1.15 1.07 -0.84; Mo(s) 1.59 0.41 -0.90; Mo(s) -0.29 -1.62 -0.90"}, "run_times": ["a search for a fragment's poses with the learned potential PET-MAD (59 atoms): 107 s on 16 vCPUs (AMD EPYC).", "relaxations with a learned potential, and not DFT (59 atoms): 17 s on one shared H100.", "rev-vdW-DF2 relaxation of a slab, 4 runs (54 to 59 atoms): 20 to 100 s each on 16 vCPUs (AMD EPYC, Intel Xeon).", "rev-vdW-DF2 single point on a slab, with a search for lower electronic states, 4 runs (54 to 59 atoms): 14 to 285 s each on 16 vCPUs (AMD EPYC, Intel Xeon).", "r²SCAN+rVV10 single point on a slab, with a search for lower electronic states, 2 runs (54 to 59 atoms): 103 to 105 s each on 16 vCPUs (AMD EPYC, Intel Xeon).", "optB88-vdW single point on a slab, with a search for lower electronic states, 2 runs (54 to 59 atoms): 19 to 93 s each on 16 vCPUs (AMD EPYC, Intel Xeon).", "RPBE single point on a slab, with a search for lower electronic states, 2 runs (54 to 59 atoms): 16 to 121 s each on 16 vCPUs (AMD EPYC, Intel Xeon).", "rev-vdW-DF2 force constants of an adsorbate by finite differences in the DFT code (59 atoms): 633 s on 16 vCPUs (Intel Xeon)."]}